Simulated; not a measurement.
{"layers_of": "Cl", "formula": "Cl", "series": "Only the coverage changes.", "face": "Al₃Sc(111)", "about": "Part of a network of reactions for the thermal atomic layer deposition of Al3Sc on itself. The slab was cut from the crystal at rev-vdW-DF2's lattice (a = 4.094 Å), and is 7.3 Å thick, with its lowest 50% of atoms held and Al and Sc outermost. In rev-vdW-DF2 it had the lowest surface energy of 9 endings of 5 low-index faces that aren't polar, each in its smallest cell, at chemical potentials midway between those of the film's equilibria with its two neighbouring solids. In rev-vdW-DF2's tests of this slab with Cl, CO and an adatom, a finer k-mesh than the energies' moved an energy of adsorption by up to 0.03 eV (2.3%), a wider cell (where the site was the same) by 0.04 eV (2.8%), and more held layers by 0.11 eV (7.6%), where the percentages are of those energies' mean size.", "method": "Plane-wave PAW DFT in our DFT code. rev-vdW-DF2 made the structures and vibrations, from starts that learned potentials proposed, and r²SCAN+rVV10, optB88-vdW and RPBE are single points on those structures. optB88-vdW is close kin to rev-vdW-DF2, so their agreement shows little. RPBE has no dispersion, so it binds large fragments too weakly, to the slab and to each other. A star marks what is adsorbed. Energies are electronic, with no zero-point energy unless they say so. PET-MAD ran with D3 dispersion. The slab is Al48Sc16, with its lowest 32 atoms held, in a cell of 1.16 nm² by 22.5 Å, with a dipole correction. Its k-mesh is 2×2 shifted for structures and 3×3 shifted for energies, which are extrapolated from a Gaussian smearing of 0.2 eV. Each energy had a search for lower electronic states. rev-vdW-DF2's also tested for a magnet, and the other methods have spin only where it found one. Each layer is the lowest that was found with every copy whole and touching the slab, and with no atom of the slab over about 1.8 Å from its site. It has to repeat with the cell, so an order that doesn't fit is missed. Copies may not come within bonding distance, of about 1.25 single bonds, except by metal, Si or B atoms, or as bare P. Nothing here tests a layer against breaking up, or against a compound of the film.", "known_errors": ["Against 9 binding energies of H, O and small molecules on Ru, Rh and Ir, derived from measurements, the mean absolute error was 0.33 eV (29% of the mean size) in rev-vdW-DF2, 0.49 (43%) in r²SCAN+rVV10, 0.33 (29%) in optB88-vdW and 0.29 (25%) in RPBE. In rev-vdW-DF2, all of them were too strong. RPBE's error is mostly that of NH₃ and two alkanes, which it binds too weakly or not at all. In rev-vdW-DF2, 7 differences between them of over 0.2 eV (0.61 on average) were 25% off, and 100% had the right sign. So rev-vdW-DF2 missed our pass mark (0.2 eV and 25%, with differences under 50% off and 85% right in sign). Trends between faces are barely tested. No measured case had a halogen, a precursor or a large ligand, or was on Mo or a compound.", "Against the 7 densest layers seen in vacuum on Ru and Rh, the mean absolute error was 0.10 of a layer (17% of the mean size) in rev-vdW-DF2, 0.14 (23%) in r²SCAN+rVV10, 0.10 (17%) in optB88-vdW and 0.08 (14%) in RPBE. Ours end where one more molecule binds by under 30 kT, partly at assumed temperatures, and Cl's and Br's were 56% and 31% too dense in rev-vdW-DF2, though slow sticking may limit the measured ones. Against 2 measured falls of binding with coverage on Ru, the mean absolute error was 0.18 eV (41% of the mean size) in rev-vdW-DF2, 0.15 (34%) in r²SCAN+rVV10, 0.18 (40%) in optB88-vdW and 0.07 (16%) in RPBE. So rev-vdW-DF2 met our pass mark (20% in the layers, and 0.2 eV and 50% in the falls). No measured case was of a large ligand, or on Mo or a compound.", "For 42 random fragments and faces, a search twice as long from another seed differed by 0.010 eV a copy on average over 216 counts (4% of their mean change with coverage), and 0.24 at worst, where no atom of the slab had moved by over 0.8 Å. Where one had, it was 0.037 eV a copy on average over 69 counts (11% of their mean change with coverage), and 0.23 at worst.", "In 54 random cases with no spin in the narrower cells, VASP's r²SCAN+rVV10 gave the changes in a copy's mean energy with coverage within 0.011 eV of this program's on average (2.4% of their mean size), and 0.05 eV at worst."], "search": "At each count the learned potential PET-MAD began 64 to 80 relaxations, of ordered and random arrangements and of changes to the lowest. Another learned potential also ranked the lowest, with short anneals. DFT relaxed up to 4 of each count, and a lower one may exist.", "reaction": "½ Cl2(g) → Cl*", "how_to_read": "A further copy's energy is the mean for those added since the row before. Structures have z from the clean slab's highest atom. Only the last listed copy vibrates, with everything else still, and it needn't be a typical one.", "clean_face_in_rev-vdW-DF2": {"sides_Å": [[11.58, 0.0], [-5.79, 10.03]], "repeats_of_its_smallest_cell": 4, "work_function_eV": 4.43, "highest_atoms_Å": "Sc 0.00 0.00 -0.20; Sc -2.90 5.02 -0.20; Sc 5.79 0.00 -0.20; Sc 2.89 5.02 -0.20; Al -2.90 10.00 -0.02; Al -0.01 4.99 -0.02; Al 2.89 10.00 -0.02; Al 5.78 4.99 -0.02; Al 1.43 2.52 0.00; Al -1.46 7.53 0.00; Al 7.22 2.52 0.00; Al 4.33 7.53 0.00; Al -1.43 2.53 -0.02; Al -4.32 7.54 -0.02; Al 4.36 2.53 -0.02; Al 1.47 7.54 -0.02"}, "layers": [{"copies": 1, "per_nm²": 0.9, "each_further_copy_eV": {"rev-vdW-DF2": -2.6, "r²SCAN+rVV10": -2.76, "optB88-vdW": -2.65, "RPBE": -2.23, "range": "0.53 eV, 21% of their mean size (0.16 eV without RPBE)", "signs": "agree"}, "in_rev-vdW-DF2": {"copies_by_their_bonds": {"Cl to 1 Al and 1 Sc": 1}, "bonds_to_the_slab_Å": {"Cl–Al": "2.45", "Cl–Sc": "2.52"}, "mean_bader_charge_e": -0.81, "work_function_eV": 4.53, "largest_move_of_a_slab_atom_Å": 0.19, "the_last_copy's_wavenumbers_cm-1": "54 119 225", "structure_Å": "Cl 10.02 0.38 1.89"}}, {"copies": 4, "per_nm²": 3.4, "each_further_copy_eV": {"rev-vdW-DF2": -2.57, "r²SCAN+rVV10": -2.74, "optB88-vdW": -2.62, "RPBE": -2.19, "range": "0.55 eV, 22% of their mean size (0.17 eV without RPBE)", "signs": "agree"}, "mean_of_all_copies_eV": {"rev-vdW-DF2": -2.58, "r²SCAN+rVV10": -2.74, "optB88-vdW": -2.62, "RPBE": -2.2}, "in_rev-vdW-DF2": {"copies_by_their_bonds": {"Cl to 1 Al and 1 Sc": 4}, "bonds_to_the_slab_Å": {"Cl–Al": "2.39", "Cl–Sc": "2.54"}, "to_the_nearest_other_copy_Å": "5.79", "mean_bader_charge_e": -0.81, "work_function_eV": 4.78, "largest_move_of_a_slab_atom_Å": 0.2, "the_last_copy's_wavenumbers_cm-1": "61 130 229", "structure_Å": "Cl 4.16 0.27 1.89; Cl 7.06 5.29 1.89; Cl 1.27 5.29 1.89; Cl 9.95 0.28 1.89"}}, {"copies": 6, "per_nm²": 5.2, "each_further_copy_eV": {"rev-vdW-DF2": -2.41, "r²SCAN+rVV10": -2.57, "optB88-vdW": -2.46, "RPBE": -2.0, "range": "0.57 eV, 24% of their mean size (0.16 eV without RPBE)", "signs": "agree"}, "mean_of_all_copies_eV": {"rev-vdW-DF2": -2.52, "r²SCAN+rVV10": -2.69, "optB88-vdW": -2.57, "RPBE": -2.13}, "in_rev-vdW-DF2": {"copies_by_their_bonds": {"Cl to 1 Al and 1 Sc": 6}, "bonds_to_the_slab_Å": {"Cl–Al": "2.34 to 2.39", "Cl–Sc": "2.55 to 2.58"}, "to_the_nearest_other_copy_Å": "3.44 to 3.75", "mean_bader_charge_e": -0.79, "work_function_eV": 4.97, "largest_move_of_a_slab_atom_Å": 0.31, "the_last_copy's_wavenumbers_cm-1": "68 123 229", "structure_Å": "Cl 9.89 0.26 1.95; Cl 4.64 5.45 1.85; Cl 8.06 3.53 1.91; Cl 1.74 0.44 1.85; Cl 1.20 5.27 1.95; Cl -0.63 8.54 1.91"}}, {"copies": 8, "per_nm²": 6.9, "each_further_copy_eV": {"rev-vdW-DF2": -2.32, "r²SCAN+rVV10": -2.48, "optB88-vdW": -2.35, "RPBE": -1.82, "range": "0.66 eV, 29% of their mean size (0.16 eV without RPBE)", "signs": "agree"}, "mean_of_all_copies_eV": {"rev-vdW-DF2": -2.47, "r²SCAN+rVV10": -2.63, "optB88-vdW": -2.52, "RPBE": -2.06}, "in_rev-vdW-DF2": {"copies_by_their_bonds": {"Cl to 1 Al and 1 Sc": 4, "Cl to 2 Al and 1 Sc": 4}, "bonds_to_the_slab_Å": {"Cl–Al": "2.35 to 2.63", "Cl–Sc": "2.59 to 2.61"}, "to_the_nearest_other_copy_Å": "3.42", "mean_bader_charge_e": -0.8, "work_function_eV": 4.94, "largest_move_of_a_slab_atom_Å": 0.27, "the_last_copy_is_bonded": "Cl to 2 Al and 1 Sc", "the_last_copy's_wavenumbers_cm-1": "61 146 215", "structure_Å": "Cl 6.95 4.98 1.91; Cl -0.84 1.52 1.91; Cl 2.06 6.54 1.91; Cl -1.74 10.00 1.91; Cl 7.32 0.97 1.74; Cl 2.81 3.20 1.74; Cl -1.36 5.99 1.74; Cl 5.70 8.22 1.74"}}, {"copies": 10, "per_nm²": 8.6, "each_further_copy_eV": {"rev-vdW-DF2": -2.17, "r²SCAN+rVV10": -2.42, "optB88-vdW": -2.22, "RPBE": -1.54, "range": "0.88 eV, 42% of their mean size (0.25 eV without RPBE)", "signs": "agree"}, "mean_of_all_copies_eV": {"rev-vdW-DF2": -2.41, "r²SCAN+rVV10": -2.59, "optB88-vdW": -2.46, "RPBE": -1.95}, "in_rev-vdW-DF2": {"copies_by_their_bonds": {"Cl to 1 Al and 1 Sc": 10}, "bonds_to_the_slab_Å": {"Cl–Al": "2.25 to 2.34", "Cl–Sc": "2.56 to 2.64"}, "to_the_nearest_other_copy_Å": "3.20 to 3.45", "mean_bader_charge_e": -0.77, "work_function_eV": 5.18, "largest_move_of_a_slab_atom_Å": 0.36, "the_last_copy's_wavenumbers_cm-1": "93 191 254", "structure_Å": "Cl 3.93 6.56 1.82; Cl 10.49 1.39 1.89; Cl 6.95 1.56 1.85; Cl 0.98 5.00 1.87; Cl 6.57 8.52 1.79; Cl 6.87 4.97 1.80; Cl 3.88 -0.01 1.82; Cl -1.90 6.52 1.79; Cl 0.95 8.36 1.83; Cl 3.64 3.20 1.77"}}, {"copies": 12, "per_nm²": 10.3, "each_further_copy_eV": {"rev-vdW-DF2": -2.17, "r²SCAN+rVV10": -2.41, "optB88-vdW": -2.2, "RPBE": -1.47, "range": "0.94 eV, 46% of their mean size (0.24 eV without RPBE)", "signs": "agree"}, "mean_of_all_copies_eV": {"rev-vdW-DF2": -2.37, "r²SCAN+rVV10": -2.56, "optB88-vdW": -2.41, "RPBE": -1.87}, "in_rev-vdW-DF2": {"copies_by_their_bonds": {"Cl to 1 Al and 1 Sc": 12}, "bonds_to_the_slab_Å": {"Cl–Al": "2.26", "Cl–Sc": "2.60 to 2.61"}, "to_the_nearest_other_copy_Å": "3.29 to 3.30", "mean_bader_charge_e": -0.77, "work_function_eV": 5.23, "largest_move_of_a_slab_atom_Å": 0.29, "the_last_copy's_wavenumbers_cm-1": "139 189 260", "structure_Å": "Cl 9.58 3.35 1.77; Cl 9.67 0.05 1.77; Cl 6.77 5.06 1.77; Cl 3.79 3.35 1.77; Cl 3.88 6.64 1.76; Cl 0.98 1.63 1.77; Cl -1.92 6.65 1.77; Cl 0.98 5.06 1.77; Cl 6.69 8.36 1.77; Cl -1.91 10.08 1.77; Cl 0.90 8.37 1.77; Cl 6.77 1.63 1.77"}}, {"copies": 13, "per_nm²": 11.2, "mean_of_all_copies_eV": {"rev-vdW-DF2": -2.12, "r²SCAN+rVV10": -2.29, "optB88-vdW": -2.16, "RPBE": -1.61}, "in_rev-vdW-DF2": {"copies_by_their_bonds": {"Cl to 2 Al and 1 Sc": 7, "Cl to 1 Al and 1 Sc": 5, "Cl to 1 Al": 1}, "bonds_to_the_slab_Å": {"Cl–Al": "2.20 to 2.69", "Cl–Sc": "2.49 to 2.77"}, "to_the_nearest_other_copy_Å": "2.92 to 3.11", "mean_bader_charge_e": -0.79, "work_function_eV": 5.17, "largest_move_of_a_slab_atom_Å": 1.0, "the_last_copy_is_bonded": "Cl to 2 Al and 1 Sc", "the_last_copy's_wavenumbers_cm-1": "164 199 239", "structure_Å": "Cl -1.92 6.78 1.71; Cl -1.17 3.91 1.58; Cl 8.57 1.78 2.76; Cl 6.82 8.20 1.74; Cl 3.01 3.22 1.67; Cl 3.99 9.23 1.59; Cl 3.67 -0.07 1.72; Cl 0.89 8.82 1.86; Cl 0.59 1.37 1.84; Cl 1.26 5.81 1.64; Cl 7.18 4.68 1.75; Cl 5.76 1.97 1.59; Cl 4.40 6.07 1.68"}}], "denser_layers": "The search stopped once further copies bound over 3.5 eV more weakly than a lone one on PET-MAD. The last rows may lie past any real saturation.", "whether_the_methods_agree_on_further_copies": {"margin_eV": 0.05, "on_each_member's_sign": {"agree": 6, "disagree": 0}, "on_each_pair's_order": {"agree": 13, "disagree": 0, "too_close_to_tell": 2}}, "doubts": ["Some of these results are doubtful; see the notes after them."], "notes_on_the_results": {"doubts": ["With 13 in the cell, atoms of the slab move by up to 1.0 Å, which the listed structures don't show. So those energies include a lifting of atoms or a rebuilding of the face, which wasn't searched for itself. They can lie several eV a cell above the lowest, so no further copy's energy is listed between such a row and the next."]}, "run_times": ["a search for a fragment's layers with the learned potential PET-MAD (80 atoms): 886 s on 16 vCPUs (AMD EPYC).", "anneals by molecular dynamics, and relaxations with a learned potential, and not DFT, 7 runs (65 to 77 atoms): 25 to 89 s each on one shared H100.", "relaxations with a learned potential, and not DFT, 7 runs (65 to 77 atoms): 1 to 2 s each on one shared H100.", "rev-vdW-DF2 relaxation of a slab in our DFT code, 27 runs (64 to 77 atoms): 17 to 84 s each on 16 vCPUs (AMD EPYC).", "rev-vdW-DF2 single point on a slab in our DFT code, with a search for lower electronic states, 9 runs (64 to 77 atoms): 12 to 190 s each on 16 vCPUs (AMD EPYC, Intel Xeon).", "r²SCAN+rVV10 single point on a slab in our DFT code, with a search for lower electronic states, 8 runs (64 to 77 atoms): 67 to 129 s each on 16 vCPUs (AMD EPYC).", "optB88-vdW single point on a slab in our DFT code, with a search for lower electronic states, 8 runs (64 to 77 atoms): 28 to 40 s each on 16 vCPUs (AMD EPYC).", "RPBE single point on a slab in our DFT code, with a search for lower electronic states, 8 runs (64 to 77 atoms): 21 to 32 s each on 16 vCPUs (AMD EPYC).", "rev-vdW-DF2 force constants of an adsorbate by finite differences in our DFT code, 7 runs (65 to 77 atoms): 50 to 82 s each on 16 vCPUs (AMD EPYC)."]}